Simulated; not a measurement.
{"formula": "Rb2PdC2", "space_group": "P-3m1", "property": "quasiparticle band gap", "method": {"name": "G₀W₀ from r²SCAN with the DFT code's correction for the incomplete basis, without phonons or spin–orbit coupling, but for the values that name the coupling", "program": "The DFT code, with the basis correction from", "known_error": "In our tests on 13 compounds of Ru, Pd, Os, Ir or Pt, G₀W₀ from r²SCAN with the basis correction and the self-energy's diagonal alone missed 8 measured band gaps by 0.1 eV on average (by 13% in the median) and by 0.3 at worst, and was too wide in 5 and too narrow in 3. It lay from 0.12 eV below to 0.54 eV above the 5 measured optical gaps, which excitons can lower, and differed from them by 10% in the median. Spin–orbit coupling was included in those tests."}, "notes": ["For the gap with spin–orbit coupling, each band edge is moved as the coupling moves it in r²SCAN.", "Excitons absorb light below this gap: by some tens of meV in a covalent semiconductor, by up to several tenths of an eV in an oxide, and by 1 to 4 eV where molecular ions or separate groups, such as NO₂⁻ or VO₄³⁻, hold them."], "caution": "Some of these results are doubtful; see the notes after them.", "values": {"band_gap_eV": 2.88, "gap_type": "direct, or nearly so", "valence_top_at": "L", "conduction_bottom_at": "L", "least_direct_gap_eV": 2.88, "numerical_error_eV": 0.25, "quasiparticle_weight_at_valence_top": 0.71, "quasiparticle_weight_at_conduction_bottom": 0.78, "gap_between_the_same_states_in_r²SCAN_eV": 1.71, "gap_between_the_same_states_with_bare_exchange_eV": 8.3, "band_gap_with_spin_orbit_eV": 2.8, "least_direct_gap_with_spin_orbit_eV": 2.8}, "measured": ["Measured: optical gap 2.77 eV (at the absorption edge's inflection point, at an unstated temperature, by diffuse reflectance, on a powder).", "Measured: smallest direct gap 2.77 eV (powder, diffuse reflectance)."], "structure": {"cell": {"a": 5.386, "c": 5.267}, "sites": [["Rb", "2d", "1/3", "2/3", 0.2834], ["Pd", "1a", 0, 0, 0], ["C", "2c", 0, 0, 0.3801]], "relaxed_in": "r²SCAN", "starting_structure": "a measured one from the Crystallography Open Database"}, "ground_state": {"method": "r²SCAN", "program": "dft", "energy_above_hull_meV_per_atom": 0, "band_gap_eV": 1.73, "magnetic_order": "none"}, "notes_on_the_results": {"notes": ["Other k-points, in another valley or along a flat band, lie so near an edge in energy that whether the gap is direct is too close to tell. Taken at face value, the valence band is 0.01 eV lower at A than at L.", "On 48 k-points, with the screening and the empty bands cut off at 100 eV, G₀W₀'s gap is an unconverged 2.31 eV between the final edge states. Extrapolating the mesh, from 18 and 48 points, changes that by −0.01 eV. The DFT code's own correction for the incomplete basis, taken from two further runs on that finer mesh, one without it and one with it and with the program's own choice of bands and screening cutoff, changes it by +0.59 eV. The numerical error is about ±0.25 eV, mostly from the basis. The basis's share of that error isn't measured for this crystal, but is taken as 40% of the correction, and at least 0.25 eV.", "The compact d levels of Pd converge very slowly with the basis in GW, so where they form a band edge, the gap rests on the DFT code's correction for that basis, and may be off by a few tenths of an eV. Its accuracy isn't established for Pd, where the error may be larger.", "As is usual, this G₀W₀ takes only the self-energy's diagonal, and linearises the quasiparticle equation. The weights Z are from the runs without the basis correction.", "The DFT code gives the quasiparticle levels and their correction for the basis, and our own scripts extrapolate them in k-points and interpolate them onto a denser mesh of k-points."]}, "run_times": {"this_property": ["G₀W₀@r²SCAN quasiparticle energies with their ground state, 2 runs (5 atoms, 322 bands, 100 eV screening cutoff): 20 s (18 k-points) and 22 s (48 k-points) on 4 vCPUs (Intel Xeon).", "r²SCAN single point with band energies (5 atoms, 5×5×5 k-mesh, bands at 10 k-points): 8 s on 4 vCPUs (Intel Xeon).", "G₀W₀@r²SCAN quasiparticle energies without the basis correction, with their ground state (5 atoms, 48 k-points, 322 bands, 100 eV screening cutoff): 79 s on 4 vCPUs (Intel Xeon).", "G₀W₀@r²SCAN quasiparticle energies with the basis correction, with their ground state (5 atoms, 48 k-points, 191 bands, 101 eV screening cutoff): 77 s on 4 vCPUs (Intel Xeon).", "r²SCAN+SOC single point with band energies (5 atoms, 5×5×5 k-mesh, with a search for the band edges over many further k-points): 4 s on 16 vCPUs (Intel Xeon).", "Together these used 15 vCPU-minutes."]}}